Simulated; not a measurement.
{"material": "YPt₂ on 4H-SiC(0001)", "family": "contacts to silicon carbide", "design": {"semiconductor": "4H-SiC", "face": "(0001)", "contact": "YPt2"}, "name": "YPt₂ on 4H-SiC(0001)", "semiconductor": "4H-SiC", "semiconductor_face": "(0001)", "contact": "YPt2", "contact_structure": "relaxed from COD 2310882", "contact_space_group": "Fd-3m", "spin": "none, so any magnetic order is left out", "terminating_element": null, "segregated_element": null, "method": "Periodic cells of alternating semiconductor and contact, each with two interfaces and its own orientation of the contact, which takes the strain. The learned potential PET-MAD chose each cell's endings and arrangement. Our DFT code then relaxed all but the semiconductor's middle in r²SCAN (PAW, 480 eV). A barrier joins r²SCAN's Fermi level to the bulk's HSE06 band edges through the electrostatic potential in that middle, with spin–orbit coupling in the valence edge. It is the named face's, and the interface energy is the mean of that face's and the opposite one's. The interface energy is against the bulk semiconductor and the strained contact, whose strain energy is the learned potential's, at the chemical potentials given, and against the pure element for any added atoms. A relaxation has settled once its forces are under 0.12 eV/Å and the next step promises under 0.03 eV, or once they are under 0.35 eV/Å and two steps have gained under 0.03 eV.", "check_against_measurements": {"summary": "This method failed its comparison with measurements on such contacts. Against 8 published barriers of cleanly laid or reacted contacts on bare 6H-SiC, it was 0.39 eV off (root mean square), and 0.18 eV too high on average. Seven more, on oxygen-covered 3C-SiC, were 0.71 eV too low. Over all 15, the difference between two contacts was 0.51 eV off, which is worse than the 0.41 eV of predicting none, and had the right sign in only 12 of 23 pairs that differ by 0.2 eV or more. Most compounds, and interface energies, are unchecked. The calculated gaps are 0.11 to 0.14 eV under the measured ones in Hara's thesis (Kyoto University). So these values are this method's, and aren't known to be a real contact's.", "properties": {}}, "notes": ["with one cell, the barrier is that of the arrangement found, and another search could give a different one", "on this polar face the barrier is rough, as the potential's slope in the semiconductor's middle is followed in a straight line to the face", "every interface is clean and at 0 K; the search lets the outer 3 to 4 Å of each crystal mix, which for a reactive metal can take up most or all of the contact, as that may be only 11 Å thick", "the search is short and can miss the lowest arrangement, and the barriers have no image lowering or band bending", "the k-mesh is shifted to leave out the zone's centre, so states at a band's very edge aren't sampled; a negative barrier means that the Fermi level lies in the band, and its size is rough", "VASP supplied the band edges' small steps from the k-mesh to the true extrema, and the spin–orbit shift", "the search could add or remove outer atoms, so the element that meets the contact needn't be the one that usually ends this face"], "electron_barrier_eV": 1.68, "hole_barrier_eV": 1.46, "hse06_band_gap_eV": 3.14, "interface_energy_J_per_m2": 1.72, "values_are": "means over the cells", "cells_without_a_result": 0, "barrier_standard_error_eV": 0.27, "barrier_standard_error_is": "from the 0.27 eV by which such a contact's cells usually scatter", "chemical_potentials_against_the_elements_eV": {"Si": -0.36, "C": -0.36, "Y": -1.78, "Pt": -0.89}, "cells": [{"contact_face": "(111)", "contact_strains_percent": [-1.5, -1.5], "area_angstrom2": 24.6, "formula": "C24Pt13Si27Y6", "electron_barrier_eV": 1.68, "hole_barrier_eV": 1.46, "interface_energy_J_per_m2": 1.72, "rough_electron_barrier_at_the_opposite_face_eV": 0.84, "k_mesh": [6, 6, 1], "largest_force_eV_per_angstrom": 0.083, "relaxation_settled": true, "thickest_mixed_layer_angstrom": 0.0, "contact_atoms": 19, "contact_atoms_over_3.6_angstrom_from_the_semiconductors": 13, "structure_from_the_learned_potential": {"lattice_angstrom": [[0.0, 5.327, 0.0], [-4.614, -2.664, 0.0], [0.035, 0.124, 36.836]], "species": ["Y", "Y", "Pt", "Pt", "Si", "Si", "Si", "C", "C", "C", "Si", "Si", "Si", "C", "C", "C", "Si", "Si", "Si", "C", "C", "C", "Si", "Si", "Si", "C", "C", "C", "Si", "Si", "Si", "C", "C", "C", "Si", "Si", "Si", "C", "C", "C", "Si", "Si", "Si", "C", "C", "C", "Si", "Si", "Si", "C", "C", "C", "Si", "Si", "Si", "Pt", "Pt", "Pt", "Y", "Pt", "Y", "Pt", "Pt", "Pt", "Y", "Pt", "Y", "Pt", "Pt", "Pt"], "cartesian_positions_angstrom": [[-1.544, 2.66, -13.873], [-3.08, -0.014, -12.289], [0.001, 0.002, -11.213], [-1.541, 2.664, -11.124], [-1.701, -0.767, -9.739], [-3.098, 1.561, -9.743], [-4.423, -0.801, -9.741], [-1.54, -0.881, -7.872], [-4.605, -0.893, -7.874], [-3.084, 1.768, -7.875], [-1.536, 0.89, -7.238], [-4.618, 0.885, -7.237], [-3.073, 3.546, -7.239], [-1.537, 0.889, -5.354], [-3.075, -1.779, -5.355], [-4.616, 0.888, -5.354], [-4.614, -0.888, -4.717], [-1.539, 4.439, -4.717], [-3.076, 1.775, -4.717], [-4.614, -0.888, -2.836], [-1.538, 4.44, -2.836], [-3.076, 1.776, -2.836], [-3.076, 0.0, -2.205], [0.0, 0.0, -2.205], [-1.538, 2.664, -2.205], [-3.076, 0.0, -0.312], [0.0, 0.0, -0.312], [-1.538, 2.664, -0.312], [-4.614, -0.888, 0.312], [-1.538, 4.44, 0.312], [-3.076, 1.776, 0.312], [-4.614, -0.888, 2.199], [-1.538, 4.44, 2.199], [-3.076, 1.776, 2.199], [-1.538, 0.888, 2.83], [-3.076, -1.776, 2.83], [-4.614, 0.888, 2.83], [-1.536, 0.89, 4.724], [-3.077, -1.777, 4.724], [-4.616, 0.892, 4.724], [-4.61, -0.882, 5.35], [-1.544, 4.442, 5.35], [-3.074, 1.771, 5.35], [-4.606, -0.878, 7.238], [-1.549, -0.884, 7.238], [-3.073, 1.767, 7.239], [-4.614, 2.665, 7.84], [-1.538, 2.665, 7.861], [-3.076, 0.002, 7.912], [0.0, 5.329, 9.697], [-1.536, 2.666, 9.742], [-3.076, 0.003, 9.879], [-1.483, 4.434, 10.422], [-3.095, 1.832, 10.421], [-0.034, 1.734, 10.424], [-3.073, 2.524, 12.705], [-0.65, 1.414, 12.707], [-0.899, 4.066, 12.709], [-3.08, 0.006, 13.978], [-1.546, 2.662, 14.999], [-0.001, 0.019, 15.506], [-2.366, -1.292, 17.17], [-4.602, 0.128, 17.205], [-2.251, 1.358, 17.258], [-4.604, -2.607, 18.802], [-3.08, -0.004, 19.467], [-1.526, 2.724, 19.833], [-3.829, 1.472, 21.64], [-1.494, 0.132, 21.684], [-3.823, -1.223, 21.786]]}, "structure_relaxed_in_r2scan": {"lattice_angstrom": [[0.0, 5.327, 0.0], [-4.614, -2.664, 0.0], [0.043, 0.127, 36.842]], "species": ["Y", "Y", "Pt", "Pt", "Si", "Si", "Si", "C", "C", "C", "Si", "Si", "Si", "C", "C", "C", "Si", "Si", "Si", "C", "C", "C", "Si", "Si", "Si", "C", "C", "C", "Si", "Si", "Si", "C", "C", "C", "Si", "Si", "Si", "C", "C", "C", "Si", "Si", "Si", "C", "C", "C", "Si", "Si", "Si", "C", "C", "C", "Si", "Si", "Si", "Pt", "Pt", "Pt", "Y", "Pt", "Y", "Pt", "Pt", "Pt", "Y", "Pt", "Y", "Pt", "Pt", "Pt"], "cartesian_positions_angstrom": [[-1.55, 2.681, -13.936], [-3.086, -0.0, -12.334], [-0.0, 0.022, -11.211], [-1.554, 2.651, -11.138], [-1.68, -0.791, -9.75], [-3.112, 1.567, -9.744], [-4.44, -0.776, -9.739], [-1.539, -0.879, -7.87], [-4.601, -0.892, -7.866], [-3.084, 1.763, -7.868], [-1.533, 0.89, -7.242], [-4.619, 0.887, -7.238], [-3.072, 3.543, -7.242], [-1.535, 0.888, -5.349], [-3.073, -1.78, -5.349], [-4.615, 0.886, -5.346], [-4.612, -0.89, -4.722], [-1.537, 4.438, -4.721], [-3.074, 1.774, -4.722], [-4.614, -0.888, -2.836], [-1.538, 4.44, -2.836], [-3.076, 1.776, -2.836], [-3.076, 0.0, -2.205], [0.0, 0.0, -2.205], [-1.538, 2.664, -2.205], [-3.076, 0.0, -0.312], [0.0, 0.0, -0.312], [-1.538, 2.664, -0.312], [-4.614, -0.888, 0.312], [-1.538, 4.44, 0.312], [-3.076, 1.776, 0.312], [-4.614, -0.888, 2.199], [-1.538, 4.44, 2.199], [-3.076, 1.776, 2.199], [-1.538, 0.888, 2.83], [-3.076, -1.776, 2.83], [-4.614, 0.888, 2.83], [-1.537, 0.888, 4.721], [-3.078, -1.778, 4.72], [-4.616, 0.891, 4.72], [-4.612, -0.882, 5.351], [-1.545, 4.44, 5.351], [-3.074, 1.771, 5.351], [-4.612, -0.879, 7.235], [-1.55, -0.886, 7.235], [-3.074, 1.77, 7.236], [-4.617, 2.665, 7.841], [-1.54, 2.666, 7.872], [-3.08, 0.002, 7.905], [-0.005, 5.33, 9.692], [-1.542, 2.666, 9.765], [-3.082, 0.002, 9.862], [-1.494, 4.445, 10.424], [-3.108, 1.819, 10.424], [-0.029, 1.734, 10.425], [-3.072, 2.499, 12.706], [-0.622, 1.401, 12.714], [-0.906, 4.077, 12.703], [-3.079, 0.001, 14.014], [-1.538, 2.66, 14.974], [0.008, 0.011, 15.529], [-2.356, -1.31, 17.172], [-4.586, 0.12, 17.183], [-2.227, 1.336, 17.238], [-4.594, -2.611, 18.79], [-3.076, -0.001, 19.471], [-1.525, 2.714, 19.797], [-3.831, 1.486, 21.619], [-1.489, 0.147, 21.669], [-3.823, -1.213, 21.76]]}}], "notes_on_the_results": {"notes": ["the chemical potentials given are in the middle of the range that the two crystals allow; the search could add or remove atoms at those, as if from a reservoir, and the interface energy includes what that gained; had the two crystals been their only source, with pure elements left over, the same cells would give about 2.4 J/m², or less if those elements reacted in turn"]}, "run_times": ["structure search with the learned potential PET-MAD (70 atoms): 559 s on 16 vCPUs (AMD EPYC).", "r²SCAN relaxation in our DFT code (70 atoms): 62 s on 16 vCPUs (Intel Xeon).", "r²SCAN single point in our DFT code (70 atoms): 113 s on 16 vCPUs (AMD EPYC)."]}